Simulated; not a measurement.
{"formula": "Cs2YInI6", "space_group": "Fm-3m", "property": "refractive index and optical absorption", "method": {"name": "r²SCAN+rVV10 by independent particles, moved to HSE06's gap, without excitons, local fields, phonons or spin–orbit coupling", "program": "dft", "known_error": "In our tests on 54 crystals with direct gaps over 1.2 eV, it missed the refractive index measured below the gap by 3% on average, while Abbe numbers were about a quarter too high, and absorption near the edge was often only half the measured."}, "notes": ["If p, d or f levels of I form a band edge, spin–orbit coupling mixes them, which can brighten a weak or forbidden transition, though not one that parity forbids.", "The onsets share the error of HSE06's gap. In our tests on 31 oxides and halides of Zn, Cd, Ga, In, Ge, Sn or Sb, HSE06's gap was nearly always narrower than the measured one, by 0.55 eV on average.", "The remaining notes are on the crystal's structure and ground state.", "The gap of a halide in r²SCAN+rVV10 is typically 25 to 35% too narrow, by our tests."], "caution": "Some of these results are doubtful; see the notes after them.", "structure": {"cell": {"a": 12.492}, "sites": [["Cs", "8c", 0.25, 0.25, 0.25], ["Y", "4a", 0, 0, 0], ["In", "4b", 0.5, 0.5, 0.5], ["I", "24e", 0.24, 0, 0]], "relaxed_in": "r²SCAN+rVV10", "starting_structure": "a calculated one from the Materials Project"}, "values": {"refractive_index_at_long_wavelengths": 2.02, "electronic_permittivity": 4.08, "refractive_index_at_589_nm": 2.14, "abbe_number": 11, "onset_of_direct_absorption_at_1_per_μm_eV": 3.12, "onset_above_band_gap_eV": 0.19, "onset_of_direct_absorption_at_10_per_μm_eV": 3.78, "direct_absorption_at_589_nm_per_μm": 0, "efficiency_of_an_ideal_solar_cell_0.5_μm_thick_by_direct_absorption_percent": 3.7}, "ground_state": {"method": "r²SCAN+rVV10", "program": "dft", "energy_above_hull_meV_per_atom": 54, "magnetic_order": "none"}, "notes_on_the_results": {"notes": ["Every transition is moved up by 0.45 eV, which makes the least direct gap 2.94 eV, as in HSE06. That is also its band gap.", "The transition across r²SCAN+rVV10's least direct gap, at L, is weak: its Kane energy 2|p|²/m is 0.31 eV, as a mean over polarisations. The first transition at that point whose mean Kane energy is 1 eV or more lies 0.81 eV higher.", "Up to 10 eV, the mean ε₂, smoothed by 0.1 eV, has 5 peaks, of which the lowest in energy and the most prominent are 0.59 at 3.4 eV, 5.6 at 4.0 eV, 6.2 at 4.8 eV and 5.7 at 7.0 eV.", "Sunlight (AM1.5G) offers 2.2 mA/cm² above the band gap of 2.94 eV, of which a film 500 nm thick on a mirror, with no reflection at its front, absorbs 1.6. With only the radiative loss of a perfect absorber with that gap, a film's efficiency would be 3.7%.", "Spin–orbit coupling, which is left out, narrows the least direct gap by 0.08 eV, and may move the onsets by as much."]}, "run_times": {"this_property": ["HSE06 single point with band energies (10 atoms, 3×3×3 k-mesh, bands at 3 k-points): 22 s on 16 vCPUs (Intel Xeon).", "r²SCAN+rVV10 single point with independent-particle optics (10 atoms, 4×4×4 k-mesh, 157 bands, k·p interpolation between the k-points): 89 s on 4 vCPUs (Intel Xeon).", "r²SCAN+rVV10 single point with independent-particle optics (10 atoms, 4×4×4 k-mesh, 1 k-point for the optics, 30 empty bands): 44 s on 4 vCPUs (Intel Xeon).", "Together these used 15 vCPU-minutes."]}}